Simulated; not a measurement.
{"formula": "La3GaO6", "space_group": "Cmc2_1", "property": "surface energy and band edges", "of": {"face": "(1 3 1)", "terminations": ["O, with O at 0.18 Å and O at 0.27 Å beneath it as cut", "O, with 2 O at 0.19 Å beneath it as cut"]}, "method": {"name": "r²SCAN on a slab", "program": "dft"}, "notes": ["The cut breaks 14.5 La–O (2.34 to 2.72 Å) and 1.0 Ga–O (1.87 Å) bonds per nm², for the two new faces together.", "The slab's two sides differ, so its energy and stress are their means, and any pair of numbers is in the order of the terminations.", "The slab is bare and stoichiometric. A learned potential (PET-OMat) chose its cut.", "The remaining notes are on the crystal's structure and ground state.", "The gap in r²SCAN is typically 20 to 30% too narrow, by our tests."], "caution": "Some of these results are doubtful; see the notes after them.", "values": {"mean_surface_energy_J_per_m2": null, "ionisation_energy_eV": null, "electron_affinity_eV": null}, "structure": {"cell": {"a": 9.404, "b": 11.829, "c": 5.684}, "sites": [["La", "4a", 0, 0.1053, 0], ["La", "8b", 0.1937, 0.3929, 0.0375], ["Ga", "4a", 0, 0.3085, 0.5752], ["O", "4a", 0, 0.286, 0.2537], ["O", "4a", 0, 0.4547, 0.6992], ["O", "8b", 0.1516, 0.2402, 0.7365], ["O", "8b", 0.159, 0.0114, 0.2719]], "relaxed_in": "r²SCAN", "starting_structure": "a calculated one from the Materials Project", "slab": {"atoms": 120, "thickness_A": 18.4, "surface_cell": {"a": 9.46, "b": 10.99, "gamma": 96.6}}}, "ground_state": {"method": "r²SCAN", "program": "dft", "energy_above_hull_meV_per_atom": 0, "magnetic_order": "none"}, "notes_on_the_results": {"notes": ["As cut, the slab has an electric field inside, from a polar cut or from charge that passes between its sides, and it wasn't relaxed. Another termination of this face needn't have one. Such a field tilts a slab's levels, and makes its energy depend on its thickness. So its figures are unreliable, and none is given as a value."], "on_the_method": {"known_error": "None applies, since it gives no value."}}, "run_times": {"this_property": ["The learned potential PET-OMat, first guess at the structure, which DFT may not use (20 atoms): 6 s on 4 vCPUs (AMD EPYC).", "The learned potential PET-OMat, screening and relaxations of candidate slabs, 4 runs (at most 128 atoms): from 86 s (1 face) to 7.8 min (13 faces) on 16 vCPUs, summing to 14 min.", "r²SCAN relaxation in a fixed cell, 4 runs (cell with vacuum): from 27 s (40 atoms, 9 k-points, 5 steps) to 3.1 min (120 atoms, 4 k-points, 8 steps) on 16 vCPUs (AMD EPYC), summing to 6.0 min.", "r²SCAN single point, 11 runs: from 18 s (40 atoms, 12 k-points, cell with vacuum) to 9.4 min (120 atoms, 30 k-points, cell with vacuum) on 16 vCPUs (AMD EPYC), summing to 31 min.", "r²SCAN single point, 5 runs: from 14 s (20 atoms, 48 k-points) to 44 s (40 atoms, 30 k-points) on 4 vCPUs (AMD EPYC), summing to 2.5 min.", "r²SCAN single point with band energies, 2 runs (cell with vacuum): 81 s (60 atoms, 12 k-points, bands at 22 k-points) and 3.7 min (120 atoms, 6 k-points, bands at 14 k-points) on 16 vCPUs (AMD EPYC).", "r²SCAN single point with band energies, 2 runs (20 atoms, bands at 1 k-point): 7 s (16 k-points) and 16 s (36 k-points) on 4 vCPUs (AMD EPYC).", "HSE06 single point with band energies (20 atoms, 16 k-points, bands at 1 k-point): 31 s on 16 vCPUs (AMD EPYC).", "HSE06 single point (40 atoms, 6 k-points, cell with vacuum): 12 min on 16 vCPUs (AMD EPYC).", "HSE06 single point (80 atoms, 4 k-points, cell with vacuum): 65 min on 32 vCPUs (AMD EPYC).", "Together these used 53 vCPU-hours.", "These runs were for 4 cuts of its faces together."]}}